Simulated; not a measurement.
{"fragment": "SiH3", "formula": "SiH3", "covered_by": "CH3CH(CH3)O*, 6 in the cell, or 4.4 a nm²", "face": "C54-TiSi₂(111)", "about": "Part of a network of reactions for the thermal atomic layer deposition of TiSi2 on itself. The slab was cut from the crystal at rev-vdW-DF2's lattice (a = 4.805, b = 8.267, c = 8.541 Å), and is 6.9 Å thick, with its lowest 42% of atoms held and Si outermost. In rev-vdW-DF2 it had the lowest surface energy of 26 endings of 9 low-index faces that aren't polar, each in its smallest cell, at chemical potentials midway between those of the film's equilibria with its two neighbouring solids. In rev-vdW-DF2's tests of this slab with Cl, CO and an adatom, a finer k-mesh than the energies' moved an energy of adsorption by up to 0.01 eV (1.1%), a wider cell (where the site was the same) by 0.006 eV (0.5%), and more held layers by 0.04 eV (3.5%), where the percentages are of those energies' mean size. The film is taken to be this form of the crystal, though it may grow in another, or be amorphous.", "method": "Plane-wave PAW DFT in our DFT code. rev-vdW-DF2 made the structures and vibrations, from starts that learned potentials proposed, and r²SCAN+rVV10, optB88-vdW and RPBE are single points on those structures. optB88-vdW is close kin to rev-vdW-DF2, so their agreement shows little. RPBE has no dispersion, so it binds large fragments too weakly, to the slab and to each other. A star marks what is adsorbed. Energies are electronic, with no zero-point energy unless they say so. PET-MAD ran with D3 dispersion. The slab is Ti24Si48, with its lowest 30 atoms held, in a cell of 1.36 nm² by 25 Å, with a dipole correction. Its k-mesh is 2×2 shifted for structures and 3×3 for energies, which are extrapolated from a Gaussian smearing of 0.2 eV. Each energy had a search for lower electronic states. rev-vdW-DF2's also tested for a magnet, and the other methods have spin only where it found one. In a bond or a structure the slab's atoms are marked (s) and the layer's (l), and z is from the slab's highest atom under the layer alone. Atoms count as bonded within 1.22 times the sum of their covalent radii plus 0.1 Å, and hollows of different stacking aren't told apart. Wavenumbers are with the slab held still, so by the reduced mass the stretch of a bond to one of its atoms is too low, by up to about half where that atom is much the lighter. The layer is held still too, so the stretch of a heavy atom's bond to one of its light atoms can be several times too low. The layer's copies are spectators, and whatever the equation names is added to them. Every structure has that same count, which stay whole on the slab but are arranged anew, and its energy is taken against the layer alone, as its own search arranged it, which needn't be the lowest way. What is added can squeeze the spectators into the rest of a small cell, which can cost more than on a wide face at this coverage. Only a metal atom that is added, bare or in a complex, may bond to spectators, and not if one of its ligands is their like. Any other bond to one counts as another species, and so as another step. Whether such a layer would form, or last at a process's temperature, isn't tested here.", "the_layer_alone_in_rev-vdW-DF2": {"copies_by_their_bonds": {"O to 1 Si": 3, "O to 1 Si and 1 Ti": 3}, "it_rebuilds_the_face": "It moves atoms of the slab by up to about 1.1 Å."}, "known_errors": ["Against 9 binding energies of H, O and small molecules on Ru, Rh and Ir, derived from measurements, the mean absolute error was 0.33 eV (29% of the mean size) in rev-vdW-DF2, 0.49 (43%) in r²SCAN+rVV10, 0.33 (29%) in optB88-vdW and 0.29 (25%) in RPBE. In rev-vdW-DF2, all of them were too strong. RPBE's error is mostly that of NH₃ and two alkanes, which it binds too weakly or not at all. In rev-vdW-DF2, 7 differences between them of over 0.2 eV (0.61 on average) were 25% off, and 100% had the right sign. So rev-vdW-DF2 missed our pass mark (0.2 eV and 25%, with differences under 50% off and 85% right in sign). Trends between faces are barely tested. No measured case had a halogen, a precursor or a large ligand, or was on Mo or a compound.", "That check is of clean faces. Among spectators only two values were checked, water's binding among O on Ru and CO's barrier to burning among O on Rh (with 0.44 of a layer, against the measured 0.5), and the mean absolute error was 0.18 eV (20% of the mean size) in rev-vdW-DF2, 0.33 (37%) in r²SCAN+rVV10, 0.18 (21%) in optB88-vdW and 0.27 (30%) in RPBE. These are too few for a pass.", "A lower arrangement may exist. A fragment that is no step's reactant has seldom had such a start.", "Of 161 random states and tops on covered faces, a search twice as long from another seed found one lower by over 0.1 eV for 29 (18%), by 1.12 eV at most, and only a higher one for 25. It found one for 1 of the 2 that had none.", "In 14 random cases with no spin in the narrower cells, VASP's r²SCAN+rVV10 gave the saddles' heights over their two ends within 0.008 eV of this program's on average (1.0% of their mean size), and 0.04 eV at worst."], "search": "The learned potential PET-MAD relaxed 68 starts, and then 32 changes to the lowest. Some were set aside, as it bonded to a spectator (5 starts); one of the slab's atoms left its site (1 start). Another learned potential relaxed the lowest again. DFT relaxed 5 of the proposed structures.", "reaction": "SiH4(g) → SiH3* + 0.5 H2(g)", "its_energy_eV": {"covered": {"rev-vdW-DF2": 0.32, "r²SCAN+rVV10": 0.3, "optB88-vdW": 0.37, "RPBE": 1.12, "range": "0.82 eV, 155% of their mean size (0.07 eV without RPBE)", "signs": "agree"}, "clean": {"rev-vdW-DF2": -0.4, "r²SCAN+rVV10": -0.43, "optB88-vdW": -0.35, "RPBE": 0.02}}, "rise_from_the_clean_face_eV": {"rev-vdW-DF2": 0.72, "r²SCAN+rVV10": 0.72, "optB88-vdW": 0.71, "RPBE": 1.1, "range": "0.39 eV, 48% of their mean size (0.01 eV without RPBE)", "signs": "agree"}, "in_rev-vdW-DF2": {"bonded": "Si to 1 Si and 1 Ti; H to 1 Ti", "bonded_on_the_clean_face": "Si to 1 Si and 1 Ti; H to 1 Ti", "bonds_to_the_slab_Å": {"Si1–Si(s)": [2.29], "Si1–Ti(s)": [2.7], "H4–Ti(s)": [1.89]}, "own_bonds_Å": {"Si1–H2": 1.48, "Si1–H3": 1.49, "Si1–H4": 1.62}, "bader_charge_e": -0.23, "bader_charges_e": {"Si1": 1.68, "H2": -0.65, "H3": -0.64, "H4": -0.63}, "work_function_eV": {"the_layer_alone": 3.34, "with_it": 3.59}, "wavenumbers_cm-1": "130 186 312 413 481 609 694 925 1341 1352 2145 2276", "to_the_nearest_spectators_Å": ["H2–H(l) 1.98", "H3–H(l) 2.34", "Si1–H(l) 2.67"], "structure_Å": "Si1 0.00 0.00 0.76; H2 1.24 -0.69 1.16; H3 -0.62 0.49 2.03; H4 -1.16 -1.03 0.30; Ti(s) -1.23 -0.64 -1.55; Si(s) 0.03 1.80 -0.65; H(l) 3.13 -0.34 1.65; H(l) -0.74 2.63 2.98; H(l) -2.44 -0.36 1.79"}, "doubts": ["Some of these results are doubtful; see the notes after them."], "notes_on_the_results": {"doubts": ["SiH3*, with the layer, moves an atom of the slab by about 1.16 Å, so it doesn't simply lie on the face as that was cut.", "In rev-vdW-DF2 1 of 5 starts of SiH3* didn't stay as they were. The lowest of those became SiH2* + H*, 0.58 eV below the given state, which may be short-lived."]}, "run_times": ["a search for a fragment's layers with the learned potential PET-MAD (204 atoms): 7,792 s on 16 vCPUs (AMD EPYC).", "anneals by molecular dynamics, and relaxations with a learned potential, and not DFT (138 atoms): 134 s on one shared H100.", "relaxations with a learned potential, and not DFT, 2 runs (138 to 142 atoms): 2 to 3 s each on one shared H100.", "rev-vdW-DF2 relaxation of a slab in our DFT code, 10 runs (138 to 142 atoms): 149 to 492 s each on 16 vCPUs (AMD EPYC, Intel Xeon).", "rev-vdW-DF2 single point on a slab in our DFT code, with a search for lower electronic states, 3 runs (138 to 142 atoms): 53 to 401 s each on 16 vCPUs (AMD EPYC).", "a search for a fragment's poses with the learned potential PET-MAD (76 atoms): 189 s on 16 vCPUs (AMD EPYC).", "a search for a fragment's poses among spectators with the learned potential PET-MAD (142 atoms): 767 s on 16 vCPUs (AMD EPYC).", "r²SCAN+rVV10 single point on a slab in our DFT code, with a search for lower electronic states, 2 runs (138 to 142 atoms): 217 to 222 s each on 16 vCPUs (AMD EPYC, Intel Xeon).", "optB88-vdW single point on a slab in our DFT code, with a search for lower electronic states, 2 runs (138 to 142 atoms): 76 to 77 s each on 16 vCPUs (AMD EPYC, Intel Xeon).", "RPBE single point on a slab in our DFT code, with a search for lower electronic states, 2 runs (138 to 142 atoms): 56 to 62 s each on 16 vCPUs (AMD EPYC).", "rev-vdW-DF2 force constants of an adsorbate by finite differences in our DFT code (142 atoms): 486 s on 16 vCPUs (Intel Xeon)."]}